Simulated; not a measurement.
{"formula": "LaGdO2Te", "space_group": "I4mm", "property": "magnetic ordering temperature, exchange couplings and magnons", "method": {"name": "r²SCAN fit to collinear orders' energies, with a classical Monte Carlo", "program": "The DFT code and UppASD 6.0.2", "known_error": "Our tests had too few crystals with such spins to give its error."}, "notes": ["The couplings are from the energies of collinear orders, with the relaxed crystal held. 14 runs were made, in cells of up to 20 atoms. The k-meshes have 24 to 60 points.", "The Curie–Weiss temperature is much rougher than an ordering temperature, and can have the wrong sign where couplings compete.", "A coupling's neighbours are the number of such pairs that an atom of its first site has, on average.", "With the same couplings, quantum spins S would have mean-field and Curie–Weiss temperatures (S + 1)/S times as large as these classical ones.", "The model leaves out the spins' dipolar energy, which matters where they order at a few kelvin.", "The values leave out spin–orbit coupling.", "The remaining notes are on the crystal's structure and ground state.", "The gap in r²SCAN is typically 20 to 30% too narrow, by our tests.", "With spin–orbit coupling a gap in r²SCAN is usually too narrow, so it needn't be nearer the real one than the gap without.", "r²SCAN can choose the wrong magnetic order, or give one to a crystal that really has none."], "caution": "Some of these results are doubtful; see the notes after them.", "structure": {"cell": {"a": 4.045, "c": 12.91}, "sites": [["La", "2a", 0, 0, 0], ["Gd", "2a", 0, 0, 0.3204], ["O", "4b", 0, 0.5, 0.4039], ["Te", "2a", 0, 0, 0.6625]], "relaxed_in": "r²SCAN", "starting_structure": "a calculated one from the Open Quantum Materials Database"}, "values": {"neel_temperature_K": 3.1, "mean_field_temperature_K": 7.9, "curie_weiss_temperature_K": -7.8, "model_keeps_the_order": true, "magnon_bandwidth_meV": 0.61, "fastest_magnon_speed_km_per_s": 0.24, "mean_spins_with_what_they_induce_μB": {"Gd": 7.0}, "chief_couplings": [{"pair": "Gd–Gd", "distance_Å": 4.05, "neighbours": 4, "spins": "opposed", "J_meV": -0.51}, {"pair": "Gd–Gd", "distance_Å": 5.72, "neighbours": 4, "spins": "parallel", "J_meV": 0.01}, {"pair": "Gd–Gd", "distance_Å": 7.06, "neighbours": 8, "spins": "half opposed", "J_meV": 0.01}, {"pair": "Gd–Gd", "distance_Å": 8.09, "neighbours": 4, "spins": "parallel", "J_meV": -0.02}]}, "ground_state": {"method": "r²SCAN", "program": "dft", "energy_above_hull_meV_per_atom": 13, "magnetic_order": "antiferromagnetic"}, "notes_on_the_results": {"notes": ["They are fitted to E = −Σ J e·e over pairs of unit vectors, so a positive J favours parallel spins. There are 4 couplings, out to 8.1 Å, which take in those of longer bonds. The fit misses the energies by 0.00 meV per spin, where those energies span 2.1 meV per spin.", "All of one atom's couplings add up to: Gd +2.03 meV. In such a sum each counts as positive where it favours this order. In the model, parallel spins lie 2.0 meV per spin above this order, with the structure held.", "In the model this order is stable against every small turn, so no spiral, canting or other order lies lower.", "In one direction its order has next to no stiffness, since its layers or chains are hardly coupled or since couplings cancel, and a lone layer or chain of such spins never quite orders. So the Monte Carlo's figure is only an estimate: the temperature at which the order spreads across the finite sample that was simulated, or across one of its layers. Whether and where the real crystal orders would depend on its anisotropy and on quantum fluctuations, which are left out.", "The magnons are from linear spin-wave theory without anisotropy. The long waves' speed in the slowest direction couldn't be settled."]}, "run_times": {"this_property": ["r²SCAN single point, 12 runs (spin-polarised): from 27 s (10 atoms, 50 k-points) to 87 s (20 atoms, 24 k-points) on 4 vCPUs (Intel Xeon), summing to 10 min.", "r²SCAN single point, 2 runs (20 atoms, 36 k-points, spin-polarised): 12 to 21 s each on 16 vCPUs (Intel Xeon).", "UppASD, classical Heisenberg Monte Carlo temperature scan with the model's ground state and spin waves (2 spins and 20 couplings per cell, supercells of some thousands of spins): 52 s on 16 vCPUs (AMD EPYC).", "Together these used 63 vCPU-minutes."]}}